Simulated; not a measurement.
{"subject": "Diffusion of one Cu adatom on Ru(0001) with a quarter monolayer of S", "series": ["Adatoms on Ru(0001) with a quarter monolayer of S, in which the adatom changes", "Cu adatoms on Ru(0001), with a quarter monolayer of an adsorbate, in which the adsorbate changes"], "substrate": "The cell has Ru₆₄S₄ and one adatom, in 10.79 × 10.79 Å at 60°, and is 23.5 Å high. It was cut from the hcp crystal (a = 2.697 Å in r²SCAN+rVV10, and r²SCAN+rVV10's c/a of 1.577), with close-packed rows along x, and its lowest 32 atoms are held. The added element's arrangement is a chosen model, p(2×2) and begun in the hcp hollows, and wasn't compared with others, such as mixed, clustered or misfitted ones. The clean slab was relaxed in each semilocal method, also from one random shake, which found nothing lower by over 0.02 eV. No other reconstruction was tried, whatever the real face does.", "method": {"r²SCAN+rVV10": "Plane-wave PAW in the DFT code, with a cutoff of 450 eV (the middle of a smooth one), 3 × 3 k-points centred on Γ, Gaussian smearing of 0.15 eV extrapolated to zero, and a dipole correction. Sites and saddles were run without spin, unless a test of each found a lower magnetic state. Each site and saddle is converged to 0.03 eV/Å on DFT's own forces, and each saddle's DFT curvature along its path is negative or nearly zero, unless a doubt says otherwise. Forces had an SCF tolerance of 1e-6 eV an atom, which is looser than the default. Each energy had the default, and the program's search for lower electronic states.", "PBEsol": "Converged in the same way at its own lattice constant (-0.2%), with a cutoff of 420 eV. Its points began at r²SCAN+rVV10's, and it had no search of its own for other sites or paths.", "RPBE": "Converged in the same way at its own lattice constant (+1.4%), with a cutoff of 420 eV. Its points began at r²SCAN+rVV10's, and it had no search of its own for other sites or paths.", "search": "The learned potential PET-MAD-S v1.6.0 and then PET-OMAD-S v1.0.0, corrected to this case's 19 r²SCAN+rVV10 points, proposed the structures. From 10 unlike places it found 4 sites and traced 6 paths between sites. Exchange with the surface's atoms isn't covered. Every energy here is DFT's, but which sites a saddle joins, and the stability of each point in other directions, rest on that corrected potential.", "left_out": "The energies have no zero-point or thermal part, and no spin–orbit coupling. The cell is neutral, and the surface has no defects but those named."}, "known_errors": ["No measurement on a strained, capped, alloyed or partly covered metal was compared. Against 87 measured barriers on flat faces, mostly of metals, r²SCAN+rVV10's median error is 26% (0.08 eV), more often too high than too low, which misses our mark of 20%. Between cases that share an adatom or a substrate and differ by over 0.1 eV, it has the right order in 169 of 186 pairs, with a mean error of 47% of the mean difference. The measurements have errors too, and those of different laboratories sometimes differ severalfold. On the 67 that all three have, the median errors are 25% in r²SCAN+rVV10, 26% in PBEsol and 19% in RPBE.", "Against 26 measured adsorption energies of metal atoms, nearly all on metals, r²SCAN+rVV10's median error is 26% (0.53 eV; always guessing the measured median gives 15%), and it binds too strongly in 21. That misses our mark of 10%.", "A harder search from other starts, begun on another potential, was made for 24 random cases of this sort. It changed none of 31 barriers by over 0.03 eV, and 2 more had a value in only one of the searches. Rearranged structures are only met by chance, and it met one over 0.1 eV below the usual search's lowest in 1 of those cases. In one its lowest site was 1.6 eV (20%) higher.", "In 15 random cases on flat metals, two more layers with a finer k-mesh and more vacuum changed barriers by a mean of 0.01 eV (2% of their mean size) and at most 0.03 eV, and adsorption energies by a mean of 0.04 eV (1% or less of their mean size) and at most 0.14 eV. In 1 case the larger cell gave no barrier. In one more the two cells' lowest sites were unlike structures, 2.8 eV apart.", "In 11 random cases on flat metals, a wider cell changed barriers by a mean of 0.01 eV (3% of their mean size) and at most 0.07 eV, and adsorption energies by a mean of 0.04 eV (1% of their mean size) and at most 0.11 eV. In one more the two cells' lowest sites were unlike structures, 1.1 eV apart."], "meanings": "An adsorption energy is from the clean slab and the free atom, and is negative where the atom binds. A barrier for hopping is the highest saddle on the lowest route that was found from the adatom's lowest site to a copy of it, less that site's energy. A structure counts as rearranged, and not as a site, if an atom of the slab has left its place, or if the adatom lies over 2 Å below where it would touch the slab from above (by covalent radii). The capping S isn't counted in that height, so a site may lie between the caps or under them. At a site the S may have moved to the next hollow, but not off the slab.", "energies_eV": {"barrier for hopping, in the easiest direction": {"r²SCAN+rVV10": 0.235, "PBEsol": 0.22, "RPBE": 0.252}, "adsorption energy": {"r²SCAN+rVV10": -3.402, "PBEsol": -3.364, "RPBE": -2.481}}, "agreement_between_methods": ["The barrier for hopping spans 0.032 eV among these 3 methods, or 14% of their mean size.", "The adsorption energy spans 0.921 eV among these 3 methods, or 30% of their mean size.", "They agree on the sign of each energy that more than one of them gives."], "rates_per_second": {"about": "At 25, 100, 250 and 400 °C, for crossing one copy of that saddle from the site that its barrier counts from, by transition-state theory with no tunnelling or recrossing. Every method takes r²SCAN+rVV10's prefactors, which treat the adatom alone, on a held slab, as a quantum harmonic oscillator. The prefactors haven't been checked against measurements, and an error of 0.1 eV in a barrier changes a rate 49-fold at 25 °C and 5.6-fold at 400 °C.", "hopping, in the easiest direction": {"prefactor": "1.2e12, 1.2e12, 1.2e12, 1.2e12 (from vibrations of 2.4, 2.4 and 6.1 THz at the site, and 5.1 and 5.5 THz across the saddle)", "r²SCAN+rVV10": "1.3e8, 8.2e8, 6.7e9, 2.1e10", "PBEsol": "2.3e8, 1.3e9, 9.3e9, 2.8e10", "RPBE": "6.7e7, 4.8e8, 4.6e9, 1.6e10", "fastest_over_slowest": "3.5, 2.7, 2, 1.7"}}, "routes_in_r²SCAN+rVV10": {"barrier for hopping, in the easiest direction": "Routes of this height span the whole plane. On the corrected potential one of them has 3 moves, of 1.5, 2.8 and 1.5 Å, and advances by (-5.4, 0.0) Å."}, "sites_and_saddles_in_r²SCAN+rVV10": {"lowest site": {"place": "an fcc hollow (above no atom of the second layer)", "nearest_neighbours_A": "3 Ru at 2.50", "height_over_the_clean_slab's_outermost_atom_A": 0.34, "most_displaced_atom_of_the_slab": "S, by 0.05 Å", "adatom's_Bader_charge_e": 0.27, "adatom's_Hirshfeld_moment_muB": 0.0, "change_in_the_work_function_eV": -0.46, "atoms_around_the_adatom_A": "Cu 0.00 0.00 0.00; Ru 1.32 0.76 -1.98; Ru 0.00 -1.53 -1.98; Ru -1.32 0.76 -1.98; S 2.73 1.58 -0.31; S 0.00 -3.15 -0.31; S -2.73 1.58 -0.31; Ru 2.70 -1.56 -2.07; Ru 0.00 3.12 -2.07; Ru -2.70 -1.56 -2.07"}, "saddle of the hop": {"energy_over_the_lowest_site_eV": 0.235, "place": "0.4 Å from an fcc hollow (above no atom of the second layer)", "nearest_neighbours_A": "1 S at 2.21, 1 Ru at 2.40, 2 Ru at 2.68", "height_over_the_clean_slab's_outermost_atom_A": 0.34, "most_displaced_atom_of_the_slab": "S, by 0.22 Å", "adatom's_Bader_charge_e": 0.31, "adatom's_Hirshfeld_moment_muB": 0.0, "change_in_the_work_function_eV": -0.37, "adatom's_rough_share_of_the_motion_along_the_path": 0.95, "atoms_around_the_adatom_A": "Cu 0.00 0.00 0.00; S 0.01 2.20 -0.23; Ru 0.01 -1.14 -2.11; Ru -1.38 1.22 -1.95; Ru 1.39 1.22 -1.94; Ru -2.68 -1.03 -1.95; Ru 2.69 -1.03 -1.95; S -2.71 -2.69 -0.33; S 2.72 -2.69 -0.33; Ru 0.01 3.64 -2.01"}, "other site 1": {"energy_over_the_lowest_site_eV": 0.039, "place": "an hcp hollow (above an atom of the second layer)", "nearest_neighbours_A": "1 Ru at 2.47, 1 Ru at 2.52, 1 S at 2.57, 1 Ru at 2.64", "height_over_the_clean_slab's_outermost_atom_A": 0.31, "most_displaced_atom_of_the_slab": "S, by 0.10 Å", "adatom's_Bader_charge_e": 0.34, "adatom's_Hirshfeld_moment_muB": 0.0, "change_in_the_work_function_eV": -0.41, "atoms_around_the_adatom_A": "Cu 0.00 0.00 0.00; Ru 0.01 1.46 -1.99; Ru 1.34 -0.86 -1.95; S -1.37 2.16 -0.23; Ru -1.39 -0.90 -2.05; S 1.30 -2.45 -0.25; Ru 2.61 1.41 -1.96; Ru -2.77 1.41 -1.94; Ru -0.09 -3.25 -1.94; Ru -0.01 -0.11 -4.07"}}, "clean_surface": {"work_function_eV": {"r²SCAN+rVV10": 5.25, "PBEsol": 5.17, "RPBE": 5.04}, "top_layer's_d_band_centre_from_the_Fermi_level_eV": {"r²SCAN+rVV10": {"Ru": -1.73}}}, "free_atom": {"moment_muB": {"r²SCAN+rVV10": 1.0, "PBEsol": 1.0, "RPBE": 1.0}}, "run_times": ["r²SCAN+rVV10 relaxation of a bulk metal in the DFT code (2 atoms): 12 s on 8 vCPUs (AMD EPYC).", "r²SCAN+rVV10 relaxation of a clean slab (68 atoms): 575 s on 16 vCPUs (AMD EPYC).", "search for sites and paths on the learned potential PET-MAD-S v1.6.0 (69 atoms): 706 s on 8 vCPUs (AMD EPYC).", "r²SCAN+rVV10 single points that steer the search in the DFT code, 3 runs (69 atoms): 53 to 308 s each on 16 vCPUs (Intel Xeon).", "search for sites and paths on the learned potential PET-OMAD-S v1.0.0, corrected to the DFT points so far, 2 runs (69 atoms): 218 to 256 s each on 8 vCPUs (AMD EPYC).", "r²SCAN+rVV10 points that settle a minimum, and its search for lower states, in the DFT code, 2 runs (69 atoms): 1,021 to 1,495 s each on 16 vCPUs (AMD EPYC 9755, Intel Xeon).", "r²SCAN+rVV10 points that settle a saddle, and its search for lower states, in the DFT code, 2 runs (69 atoms): 922 to 1,208 s each on 16 vCPUs (Intel Xeon, Intel Xeon 6975P-C).", "r²SCAN+rVV10 single point of a clean slab, with the search for lower states, in the DFT code (68 atoms): 785 s on 16 vCPUs (AMD EPYC).", "r²SCAN+rVV10 states of a free atom in the DFT code (1 atoms): 31 s on 8 vCPUs (AMD EPYC).", "r²SCAN+rVV10 single points for the adatom's vibrations in the DFT code, 2 runs (69 atoms): 282 to 434 s each on 16 vCPUs (AMD EPYC, AMD EPYC 9755).", "PBEsol relaxation of a bulk metal in the DFT code (2 atoms): 8 s on 8 vCPUs (AMD EPYC).", "PBEsol relaxation of a clean slab, 2 runs (68 atoms): 22 to 243 s each on 16 vCPUs (AMD EPYC).", "PBEsol single point of a clean slab, with the search for lower states, in the DFT code (68 atoms): 288 s on 16 vCPUs (AMD EPYC).", "PBEsol states of a free atom in the DFT code (1 atoms): 11 s on 8 vCPUs (AMD EPYC).", "PBEsol points that settle a minimum, and its search for lower states, in the DFT code, 2 runs (69 atoms): 232 to 630 s each on 16 vCPUs (AMD EPYC, Intel Xeon).", "PBEsol points that settle a saddle, and its search for lower states, in the DFT code, 2 runs (69 atoms): 259 to 326 s each on 16 vCPUs (AMD EPYC).", "RPBE relaxation of a bulk metal in the DFT code (2 atoms): 8 s on 8 vCPUs (AMD EPYC).", "RPBE relaxation of a clean slab, 2 runs (68 atoms): 22 to 321 s each on 16 vCPUs (AMD EPYC).", "RPBE single point of a clean slab, with the search for lower states, in the DFT code (68 atoms): 283 s on 16 vCPUs (AMD EPYC).", "RPBE states of a free atom in the DFT code (1 atoms): 11 s on 8 vCPUs (AMD EPYC).", "RPBE points that settle a minimum, and its search for lower states, in the DFT code, 2 runs (69 atoms): 258 to 496 s each on 16 vCPUs (AMD EPYC, AMD EPYC 9755).", "RPBE points that settle a saddle, and its search for lower states, in the DFT code, 2 runs (69 atoms): 246 to 335 s each on 16 vCPUs (AMD EPYC, Intel Xeon)."]}